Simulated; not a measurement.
{"formula": "HfTi3N2", "space_group": "P-3m1", "property": "relaxed structure and formation energy", "method": {"name": "r²SCAN", "program": "dft", "known_error": "On compounds other than oxides and halides in our tests, it missed measured formation enthalpies by 0.06 eV per atom and volumes by 1.6% on average. Its competing phases and elements may have used any of our builds. Put on one zero, their energies agreed within 0.13 meV per atom in nine of ten, but about one magnetic run in fifty ended in another state."}, "notes": ["A learned potential took the relaxation's first steps, and DFT finished it. No distortion of lower symmetry was looked for, except any that an order of spins or orbitals brings, so the crystal may be unstable against one.", "The values with spin–orbit coupling rest on a further run, with no atom moved. All the others leave it out.", "The hull is built from a list of measured and predicted phases of these elements, in the same method. Most of those were relaxed by a learned potential and then loosely by DFT, which in a few left the potential's cell as it was.", "In our tests the cohesive energies of 22 transition metals missed by 0.4 eV per atom on average, and a compound carries its elements' errors in proportion.", "The states at the Fermi level are averaged over about 0.1 eV.", "A label such as N1 counts that element's sites, in the structure's order.", "The formation energy is relative to hcp Hf, ω-Ti (lower in r²SCAN than its usual form) and N₂ molecules."], "structure": {"cell": {"a": 6.104, "c": 4.901}, "sites": [["Hf", "2d", "1/3", "2/3", 0.2736], ["Ti", "6i", 0.1659, 0.8341, 0.7667], ["N", "1a", 0, 0, 0], ["N", "3e", 0.5, 0, 0]], "relaxed_in": "r²SCAN", "before_relaxation": {"source": "a calculated one from the Alexandria database", "space_group": "P-3m1", "cell": {"a": 6.13, "c": 4.919}, "sites": [["Hf", "2d", "1/3", "2/3", 0.2715], ["Ti", "6i", 0.1654, 0.8346, 0.767], ["N", "1a", 0, 0, 0], ["N", "3e", 0.5, 0, 0]]}}, "values": {"formation_energy_eV_per_atom": -1.395, "energy_above_hull_meV_per_atom": 40, "cohesive_energy_eV_per_atom": 6.39, "band_gap_eV": 0.0, "states_at_fermi_level_per_eV_per_atom": 0.89, "unenhanced_sommerfeld_coefficient_mJ_per_K2_per_mol_of_atoms": 2.11, "density_g_per_cm3": 7.35, "volume_Å3_per_atom": 13.18, "magnetic_order": "none", "formation_energy_with_spin_orbit_eV_per_atom": -1.396, "band_gap_with_spin_orbit_eV": 0.0, "states_at_fermi_level_with_spin_orbit_per_eV_per_atom": 0.9, "dimensions_of_bonding": 3, "is_polar": false, "nearest_neighbours_Å": {"Ti–N": 2.09, "Hf–N": 2.21}, "neighbours": {"Hf": "3 N at 2.21 Å and 12 Ti (3 at 3.00, 3 at 3.05 and 6 at 3.06 Å)", "Ti": "3 N (1 at 2.09 and 2 at 2.10 Å), 8 Ti at 2.88 to 3.15 Å and 4 Hf (1 at 3.00, 1 at 3.05 and 2 at 3.06 Å)", "N1": "6 Ti at 2.09 Å [NTi₆ octahedron, angles 87 to 93°]", "N2": "4 Ti at 2.10 Å and 2 Hf at 2.21 Å [NTi₄Hf₂ octahedron, angles 86 to 94°]"}, "lowest_mixture_of_other_formulas": [{"formula": "Ti2N", "space_group": "P4_2/mnm", "share_of_atoms": 0.625, "formation_energy_eV_per_atom": -1.458, "structure_is_from": "the Materials Project"}, {"formula": "HfTi2N2", "space_group": "Immm", "share_of_atoms": 0.208, "formation_energy_eV_per_atom": -1.675, "structure_is_from": "Alexandria"}, {"formula": "Hf3N", "space_group": "P6_322", "share_of_atoms": 0.167, "formation_energy_eV_per_atom": -1.051, "structure_is_from": "Alexandria"}], "energy_above_that_mixture_meV_per_atom": 40}, "notes_on_the_results": {"notes": ["Through its 3 N, Hf shares edges with 3 Ti, and corners with 3 Hf (Hf–N–Hf 180°) and 6 Ti. Through its 3 N, Ti shares edges with 1 Hf and 2 Ti, and corners with 2 Hf and 7 Ti (Ti–N–Ti 93 to 180°).", "Another structure of this formula, one from OQMD in space group Amm2, lies 11 meV per atom below the crystal. That structure has a formation energy of −1.406 eV per atom and 13.1 Å³ per atom, and is listed with 6 atoms in its primitive cell. On its own mesh of k-points, that structure's gap is zero in r²SCAN.", "Weak moments appear on a coarse mesh of k-points, but the finest leaves only a net 0.17 μB in its cell of 12 atoms, which counts as a trace."]}, "run_times": {"relaxation_and_ground_state": ["The learned potential PET-MAD, first guess at the structure, which DFT may not use (12 atoms): 13 s on 4 vCPUs (AMD EPYC).", "r²SCAN single point, 11 runs (12 atoms): from 11 s (243 k-points, light settings) to 44 s (288 k-points, spin-polarised, light settings) on 4 vCPUs (AMD EPYC), summing to 4.6 min.", "r²SCAN single point, 9 runs (spin-polarised): from 13 s (24 atoms, 144 k-points, light settings) to 38 s (24 atoms, 126 k-points, light settings) on 16 vCPUs (AMD EPYC), summing to 3.2 min.", "r²SCAN relaxation, 2 runs (12 atoms, 252 k-points, spin-polarised, 6 steps): 24 to 26 s each on 16 vCPUs (AMD EPYC).", "r²SCAN single point with band energies (12 atoms, 384 k-points, bands at 162 k-points): 13 s on 16 vCPUs (AMD EPYC).", "r²SCAN single point with density of states (12 atoms, 150 k-points, 1,200-point k-mesh for the density of states): 9 s on 16 vCPUs (AMD EPYC).", "r²SCAN+SOC single point with density of states (12 atoms, 150 k-points, 1,200-point k-mesh for the density of states): 41 s on 16 vCPUs (AMD EPYC).", "Together these used 1.7 vCPU-hours."]}}